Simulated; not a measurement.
{"formula": "Bi2TiO5", "space_group": "Cmc2_1", "property": "band gap", "method": {"name": "HSE06, without phonons or spin–orbit coupling, but for the values that name the coupling", "program": "dft", "known_error": "In our tests on 25 oxides of early transition metals to which it gave 2 to 4 eV, HSE06 missed the measured gap, mostly an edge of absorption, by 0.4 eV on average, and was usually too wide."}, "notes": ["The change that spin–orbit coupling makes to the gap is from HSE06 made self-consistent with it."], "caution": "The crystal's structure or ground state is in some doubt; see the notes after the results.", "values": {"band_gap_eV": 3.89, "gap_type": "direct", "valence_top_at": "Γ", "conduction_bottom_at": "Γ", "least_direct_gap_eV": 3.89, "band_gap_with_spin_orbit_eV": 3.61, "gap_type_with_spin_orbit": "indirect, but nearly direct", "least_direct_gap_with_spin_orbit_eV": 3.63}, "structure": {"cell": {"a": 15.947, "b": 5.596, "c": 5.563}, "sites": [["Bi", "8b", 0.1693, 0.2062, 0], ["Ti", "4a", 0, 0.3085, 0.4529], ["O", "4a", 0, 0.421, 0.7652], ["O", "8b", 0.094, 0.1464, 0.3861], ["O", "8b", 0.2456, 0.03, 0.7121]], "relaxed_in": "r²SCAN", "starting_structure": "a calculated one from the Materials Project"}, "ground_state": {"method": "r²SCAN", "program": "dft", "energy_above_hull_meV_per_atom": 13, "band_gap_eV": 3.14, "band_gap_with_spin_orbit_eV": 2.91, "magnetic_order": "none"}, "notes_on_the_results": {"notes": ["The remaining notes are on the crystal's structure and ground state.", "Only estimates put some other structures of this formula higher, so one may still be lower. They rest partly on a stored DFT result in the DFT code's r²SCAN+rVV10, shifted by a fit to the scale of the DFT code's r²SCAN, and partly on a structure that a learned potential relaxed, and DFT didn't."]}, "run_times": {"this_property": ["HSE06 single point with band energies, 2 runs (16 atoms): 43 s (3×3×3 k-mesh, bands at 2 k-points) and 67 s (24 k-points, bands at 3 k-points) on 16 vCPUs.", "HSE06+SOC single point with band energies (16 atoms, 3×3×3 k-mesh, bands at 2 k-points): 2.9 min on 32 vCPUs (AMD EPYC).", "Together these used 2.0 vCPU-hours."]}}